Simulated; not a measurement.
{"formula": "CdGeO3", "space_group": "R-3", "property": "vacancy", "of": {"defect": "Cd vacancy", "charge": 0}, "method": {"name": "r²SCAN supercell, relaxed in a fixed cell", "program": "dft", "known_error": "In 25 pure metals the vacancy's energy was 0.3 eV from the measured one on average and up to 1.1 eV off, and five vacancies other than O's in compounds with a gap were 0.2 to 1.1 eV too low; no alloy or metallic compound was checked, and of magnetic compounds only two oxides, whose O vacancies were 0.3 and 0.9 eV too high."}, "notes": ["It is in a supercell of 80 atoms that repeats every 10.2 Å.", "In the compound the chemical potential of Cd is at most its element's, and wherever it is lower, the vacancy costs less by as much.", "Only the neutral defect was calculated, though in a crystal with a gap a charged one may cost less.", "The remaining notes are on the crystal's structure and ground state.", "The measured crystal that matches it was made under high pressure, and may be only metastable at normal pressure.", "A real form can lie above another if it is made at high pressure or temperature. DFT can also misrank two forms, as r²SCAN puts rutile above anatase, and hcp Co above bcc.", "The gap of an oxide of Zn, Cd, In or tetravalent Sn in r²SCAN is often half the real one."], "caution": "Some of these results are doubtful; see the notes after them.", "values": {"formation_energy_with_its_atom_put_in_its_element_eV": 5.59, "element_as": "hcp Cd (space group P6_3/mmc)", "change_of_net_moment_muB": 0.0}, "structure": {"cell": {"a": 5.111, "c": 15.016}, "sites": [["Cd", "6c", 0, 0, 0.1336], ["Ge", "6c", 0, 0, 0.3405], ["O", "18f", 0.0103, 0.3933, 0.929]], "relaxed_in": "r²SCAN", "starting_structure": "a measured one from the Crystallography Open Database"}, "ground_state": {"method": "r²SCAN", "program": "dft", "energy_above_hull_meV_per_atom": 12, "magnetic_order": "none"}, "notes_on_the_results": {"notes": ["With no atom moved, it would take 6.81 eV in a run without spin, and perhaps far less with spin.", "Relaxing moves the nearest atoms: 6 O by between 0.29 Å inwards and 0.12 Å outwards. That counts only the distance from the site, and the whole move is up to 0.99 Å. The distances that shorten by 0.4 Å or more, to under 3.6 Å, are 1 O–O from 3.30 to 1.49 Å, 1 Cd–O from 3.27 to 2.71 Å, 1 Cd–O from 3.27 to 2.85 Å, 1 Cd–O from 4.08 to 3.11 Å, 1 Cd–O from 3.66 to 3.25 Å, 2 Ge–O from 4.16 to 3.07 Å and 4 more, which may include new bonds.", "The crystal's gap in r²SCAN is 2.31 eV, and the vacancy leaves 2.0 electrons in it, about 0.5 eV above the valence band. Further filled levels lie up to about 0.2 eV above the valence band.", "A learned potential (PET-OMat) gave DFT its first guess, and found no other low minimum by pushing the atoms around this vacancy. Four further starting structures for DFT had a new bond between two of the vacancy's anions. One of those gave the lowest form. Also relaxed: the same site from a starting structure with bonded anions, 0.22 eV higher (its largest move is O's 1.04 Å, its shortest new contact is O–O at 1.49 Å and its highest filled level lies about 0.8 eV above the valence band); the same site from its first guess, 0.23 eV higher (its largest move is Cd's 0.30 Å); the same site from a starting structure with bonded anions, 0.34 eV higher (its largest move is O's 1.27 Å and its shortest new contact is O–O at 1.47 Å); the same site from a starting structure with bonded anions, 0.95 eV higher.", "The remaining notes are on the crystal's structure and ground state.", "Another structure of this formula, one from the Materials Project in space group I4_1/a, lies 7 meV per atom below the crystal."]}, "run_times": {"this_property": ["The learned potential PET-OMat, relaxations of a supercell with a vacancy (79 atoms, 1 defect position): 57 s on 16 vCPUs (AMD EPYC).", "r²SCAN relaxation in a fixed cell, 9 runs (2×2×2 k-mesh): from 20 s (79 atoms, 5 steps) to 82 s (79 atoms, 15 steps) on 16 vCPUs (AMD EPYC), summing to 7.7 min.", "r²SCAN single point, 19 runs (79 atoms): from 15 s (2×2×2 k-mesh) to 65 s (2×2×2 k-mesh, spin-polarised) on 16 vCPUs (AMD EPYC), summing to 13 min.", "r²SCAN single point, 2 runs (10 atoms): 8 s (200 k-points) and 12 s (4×4×4 k-mesh) on 4 vCPUs (AMD EPYC).", "Together these used 5.9 vCPU-hours.", "Its runs, timed or not, include those on the perfect crystal, but not any shared ones behind its element's energy."]}}